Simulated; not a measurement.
{"formula": "EuFe2Si2", "space_group": "I4/mmm", "property": "orbital make-up of the electronic states", "method": {"name": "r²SCAN, with Löwdin's projections of the states", "program": "our DFT code", "known_error": "In our tests on 61 crystals, our DFT code and VASP agreed within 0.05 eV on a centre and 1 point on a share nine times in ten, but another choice of orbitals often changes a share by 10 to 60% of itself, and typically moves a centre by 0.1 eV, or by 0.3 for an early metal's d and 0.7 for a metal's p."}, "notes": ["Our DFT code projects the states on free atoms' orbitals, made orthogonal by Löwdin's method, and our own script averages over energy, so counts and shares are approximate.", "A shell's centre is the mean energy of the middle 80% of its filled states, over all its element's atoms, and its marks are the means around their 10% and 90% points. Its count includes its share of the bonds, so a formally empty shell has one too.", "Energies are from the Fermi level, and states are counted down to −12 eV, or −17 for Eu 5d and Si 3p. A shell may have gaps between its marks, so its centre is a mean and needn't be a level. Weight in a distant band can pull a mark far out, and the centre too.", "Densities of states are of both spins, and are converged to about 5%, except beside narrow peaks and in dips. Those at the Fermi level are averaged over about 0.1 eV, so beside a steep edge they take in its tail.", "The rest of the states lies in shells that aren't named, such as most elements' outer s, or in no orbital, as between the atoms. Most metals' empty p shells aren't projected on, so their neighbours' counts and shares take in part of that weight.", "The d shell of Eu is wide enough to take in part of the neighbours' states, so its weight in the filled states and at the Fermi level can be too high.", "These states are calculated without spin–orbit coupling, which would split Eu 4f.", "The remaining notes are on the crystal's structure and ground state.", "r²SCAN puts Eu's filled 4f levels too high, which narrows the gap of a compound of divalent Eu or closes it, and its volume can be 5% too small. It also binds trivalent Eu too weakly, by about 0.6 eV for each Eu atom beyond its usual error, in our test against measurement. r²SCAN puts the magnetic metals Cr, Fe and Co too low in energy beside many of their compounds, so one that has been made can seem unstable, most of all where that element is among its competing phases.", "r²SCAN can give a metal moments that are too large, or that the real one lacks, and can choose the wrong order."], "caution": "The crystal's structure or ground state is in some doubt; see the notes after the results.", "values": {"filled_shells": {"Eu 5d": {"electrons_per_atom": 2.1, "centre_eV": -3.45, "lower_mark_eV": -8.7, "upper_mark_eV": -0.6}, "Eu 4f": {"electrons_per_atom": 6.7, "centre_eV": -0.32, "lower_mark_eV": -0.6, "upper_mark_eV": -0.2}, "Fe 3d": {"electrons_per_atom": 6.7, "centre_eV": -2.68, "lower_mark_eV": -4.3, "upper_mark_eV": -0.8}, "Si 3p": {"electrons_per_atom": 3.0, "centre_eV": -3.15, "lower_mark_eV": -5.7, "upper_mark_eV": -1.1}}, "states_at_the_fermi_level_per_eV_per_atom": 0.67, "mean_states_per_eV_per_atom_in_ranges_from_the_fermi_level": {"−1.5 to 0 eV": 1.55, "−0.3 to 0 eV": 2.38, "0 to 0.3 eV": 0.62, "0 to 1.5 eV": 0.8}, "shares_at_the_fermi_level_percent": {"Fe 3d": 39, "Eu 4f": 37, "Eu 5d": 11, "Si 3p": 9, "the rest": 4}, "states_at_the_fermi_level_per_eV_per_atom_of_its_element": {"Eu 5d": 0.36, "Eu 4f": 1.23, "Fe 3d": 0.66, "Si 3p": 0.15}}, "structure": {"cell": {"a": 3.953, "c": 10.437}, "sites": [["Eu", "2a", 0, 0, 0], ["Fe", "4d", 0, 0.5, 0.25], ["Si", "4e", 0, 0, 0.3778]], "relaxed_in": "r²SCAN", "starting_structure": "a calculated one from the Materials Project"}, "ground_state": {"method": "r²SCAN", "program": "our DFT code", "energy_above_hull_meV_per_atom": 32, "magnetic_order": "antiferromagnetic", "kind_of_order_is_decided_in_this_method": false}, "notes_on_the_results": {"notes": ["Within 1.5 eV of the Fermi level the density of states, per eV and atom and averaged over about 0.1 eV, is highest (4.84) at −0.30 eV. It stays above half of that from −0.42 to −0.18 eV. Within 1.5 eV of the Fermi level it is lowest (0.52) at the upper end of that range.", "The remaining notes are on the crystal's structure and ground state.", "The magnetic order is undecided, since the lowest states are too close to rank with confidence.", "In its magnetic order, a distortion strains the crystal by up to 1.6% and shifts atoms by up to 0.09 Å, which is averaged out in the structure that is given."]}, "run_times": {"this_property": ["Our DFT code, r²SCAN single point with density of states (10 atoms, 500 k-points, 2,916-point k-mesh for the density of states, spin-polarised): 96 s on 16 vCPUs (AMD EPYC)."]}}